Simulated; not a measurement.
{"formula": "Sc4Mg3Ga", "space_group": "P4/mmm", "property": "surface energy and work function", "of": {"face": "(1 0 1)", "termination": "half a plane of Mg, with Sc at 0.37 Å and Mg at 0.88 Å beneath it as cut"}, "method": {"name": "r²SCAN on a slab", "program": "dft"}, "notes": ["The cut leaves half of one plane on each side, and a face that ends in a whole plane can have very different values.", "The cut breaks 23.1 Sc–Mg (3.08 to 3.12 Å), 9.6 Sc–Sc (3.17 to 3.49 Å), 7.7 Sc–Ga (2.93 Å) and 5.8 Mg–Mg (3.49 Å) bonds per nm², for the two new faces together.", "The slab is bare and stoichiometric. A learned potential (PET-OMat) chose its cut and starting positions, from which r²SCAN relaxed it."], "caution": "Some of these results are doubtful; see the notes after them.", "values": {"surface_energy_J_per_m2": null, "work_function_eV": null}, "structure": {"cell": {"a": 3.488, "c": 14.463}, "sites": [["Sc", "2g", 0, 0, 0.1324], ["Sc", "2g", 0, 0, 0.3905], ["Mg", "1c", 0.5, 0.5, 0], ["Mg", "2h", 0.5, 0.5, 0.2595], ["Ga", "1d", 0.5, 0.5, 0.5]], "relaxed_in": "r²SCAN", "starting_structure": "a calculated one from the Alexandria database", "slab": {"atoms": 64, "thickness_A": 13.6, "surface_cell": {"a": 3.49, "b": 29.76, "gamma": 90.0}}}, "ground_state": {"method": "r²SCAN", "program": "dft", "energy_above_hull_meV_per_atom": 27, "magnetic_order": "ferromagnetic", "kind_of_order_is_decided_in_this_method": false}, "notes_on_the_results": {"notes": ["More than 3.5 Å below the face, neighbouring atoms move 0.6 Å against each other as the slab relaxes, so it may no longer be a piece of this crystal. So its figures are unreliable, and none is given as a value.", "The remaining notes are on the crystal's structure and ground state.", "The magnetic order is undecided, since the lowest states are too close to rank with confidence. DFT often gives a metal weak moments that the real one lacks, so this one's may not be real."], "on_the_method": {"known_error": "None applies, since it gives no value."}}, "run_times": {"this_property": ["The learned potential PET-OMat, first guess at the structure, which DFT may not use (16 atoms): 9 s on 4 vCPUs (Intel Xeon).", "The learned potential PET-OMat, screening and relaxations of candidate slabs, 4 runs: from 24 s (at most 96 atoms, 1 face) to 2.8 min (at most 96 atoms, 11 faces) on 16 vCPUs, summing to 4.9 min.", "r²SCAN relaxation in a fixed cell, 5 runs (spin-polarised, cell with vacuum): from 2.0 min (16 atoms, 66 k-points, 3 steps) to 46 min (64 atoms, 22 k-points, 12 steps) on 16 vCPUs (Intel Xeon), summing to 68 min.", "r²SCAN single point, 9 runs (spin-polarised): from 2.2 min (16 atoms, 640 k-points) to 14 min (32 atoms, 64 k-points, cell with vacuum) on 16 vCPUs (Intel Xeon), summing to 57 min.", "Together these used 35 vCPU-hours.", "These runs were for 5 cuts of its faces together."]}}